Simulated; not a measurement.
{"material": "amorphous SiO₂/largely crystalline HfO₂ with an oxide layer of 75% V and 25% Ta", "family": "dipole layers between amorphous silica and largely crystalline hafnia", "design": {"dopant": "Ta", "codopant": "V", "share": 75}, "added_cations_1e14_per_cm2": {"Ta": 1.81, "V": 5.44}, "method": "Learned potentials made this structure. NEP89 quenched the two films, and PET-MAD relaxed them, and then, with every mass set to 25 u, melted the middle of the stack at 5000 K, held it at 3200 K for 4.5 ps, cooled it to 1400 K in 9 ps and then to 100 K, and relaxed it. r²SCAN at 500 eV (PAW, Γ point, dipole correction) then relaxed it for up to 12 steps, towards 0.12 eV/Å. Atoms tagged 0 stayed where the potentials put them, and those tagged 2 moved as one body. The undoped stacks' and crystalline oxides' values were calculated beforehand in the DFT code, with the same PAW files. A threshold shift is the vacuum step of a blank, which is the same stack with a layer of HfO₂, less this stack's.", "check_against_measurements": "This method missed its check: for six elements, differences between mean shifts were 0.32 V off, where 0.25 was allowed and predicting no change gives 0.44. That supports a large change's direction, and not its size. The other quantities are unchecked. No measured shift was compared for V.", "limits": "There is no silicon channel, gate metal or fixed charge, and the layer was put at the interface by hand. The potentials have no explicit long-range electrostatics. PET-MAD's energies favour large dipoles more than r²SCAN's do, so it probably exaggerates differences between layers. The slab's free faces can set its gap. The melt's height is fixed by an assumed volume for each oxide, which the added thickness mostly repeats.", "note": "This is one small glass. Its step scatters from glass to glass by 0.6 to 1.2 V, depending on the layer, so only the mean of many is a prediction. A state's shares are as the DFT code divides it among the atoms, and another division would give other shares.", "zero_of_the_shifts": "The blank only adds HfO₂ to HfO₂, which should shift nothing, yet its vacuum step lies 0.26 ± 0.05 V from that of the stack with no layer, for an unknown cause. So the zero of these shifts is unsure by about that much, and those from the blank were mostly more negative than the measured ones.", "threshold_shift_of_all_cells_V": {"mean": -0.383, "standard_error": 0.068, "cells": 124, "mean_from_the_stack_with_no_layer": -0.123}, "r2SCAN": {"vacuum_step_hafnia_less_silica_eV": -0.716, "slab_gap_eV": 1.709, "highest_filled_state_shares": {"Si": 0.0, "O": 0.95, "Hf": 0.04, "V": 0.0, "Ta": 0.0}, "lowest_empty_state_shares": {"Si": 0.02, "O": 0.27, "Hf": 0.0, "V": 0.7, "Ta": 0.0}, "threshold_shift_V": -0.245, "largest_force_left_eV_per_angstrom": 1.137, "dopants": {"Ta": {"effective_coordination_number": 5.05, "oxygen_bond_angstrom": 1.915, "share_of_its_oxygens_on_Si": 0.5, "share_of_its_oxygens_on_Hf": 0.3}, "V": {"effective_coordination_number": 3.84, "oxygen_bond_angstrom": 1.712, "share_of_its_oxygens_on_Si": 0.48, "share_of_its_oxygens_on_Hf": 0.26}}, "Si_O_Si_bridges": 38, "oxygens_on_one_Si": 20, "O_O_bonds": 0}, "structure_from_the_learned_potentials": {"cell_angstrom": [10.5, 10.5, 30.0], "elements": "Si O Si O O Si Si O Si O O O O Si O Si O O O O Si O Si O O Si Si Si O O O O Si O O Si O O O Si O O O Si O Si O O O O O O O Si Si O O O O O O O Si Si Si O Si O O Si O O Hf Hf Hf Hf Hf O O O Hf Hf O Hf Hf O O O O O O Hf O O O O O O Hf Hf O Hf O O O O O O Hf O O O Hf O Hf O Hf Hf O O O O O Hf O Hf O O O O O Hf Hf O Hf Hf O O O O O O O O O O O O V O O O V O O Ta O V O O V O O O V Ta V O O O O O", "tags": "1111001010010000000001011110000101010010101000101011001100011111111100112221222221112211211212121111121211121212221211212212121212211221211121221111111111111111111111111111", "positions_angstrom": [[7.896, 5.155, 8.915], [4.647, 1.897, 12.72], [9.199, 10.092, 11.193], [10.441, 9.528, 10.351], [0.617, 8.298, 5.786], [5.634, 7.336, 8.467], [7.613, 4.45, 11.939], [6.863, 6.361, 8.916], [1.864, 4.745, 11.447], [8.092, 10.269, 7.862], [0.619, 5.64, 5.922], [4.938, 8.028, 9.75], [3.835, 1.949, 5.296], [0.667, 4.243, 6.752], [4.625, 6.351, 7.641], [8.202, 0.136, 6.268], [4.425, 3.103, 7.537], [7.179, 9.641, 5.456], [0.771, 4.534, 8.35], [8.822, 2.155, 8.496], [4.677, 1.736, 8.376], [7.744, 4.364, 10.326], [8.435, 2.931, 7.13], [2.503, 9.132, 9.906], [8.897, 1.712, 14.945], [5.706, 6.162, 17.523], [3.747, 0.573, 12.55], [1.352, 7.004, 6.382], [7.817, 1.752, 6.145], [5.42, 7.312, 5.294], [9.778, 3.491, 6.43], [1.292, 5.927, 10.43], [3.579, 0.453, 5.939], [9.366, 1.714, 17.691], [2.006, 3.444, 6.319], [3.834, 8.664, 10.748], [9.753, 10.49, 5.787], [1.272, 7.04, 8.015], [4.492, 5.645, 14.023], [5.799, 8.831, 5.861], [4.416, 9.948, 11.573], [2.869, 7.014, 5.833], [2.391, 1.085, 11.835], [7.788, 0.97, 8.911], [6.238, 1.427, 8.7], [0.658, 9.84, 6.284], [4.748, 3.126, 18.302], [2.009, 0.063, 5.729], [9.357, 5.951, 8.968], [0.725, 9.852, 7.893], [8.098, 0.449, 10.386], [1.052, 5.109, 12.81], [3.978, 0.544, 7.517], [3.627, 3.347, 6.142], [2.446, 2.834, 15.781], [1.378, 1.082, 9.492], [5.976, 8.555, 7.454], [4.214, 4.76, 5.543], [7.401, 4.099, 7.653], [3.415, 4.546, 11.882], [3.574, 7.51, 11.879], [3.819, 1.978, 9.76], [0.834, 6.362, 13.798], [0.515, 5.958, 9.006], [2.333, 1.94, 10.454], [10.357, 7.459, 12.973], [1.197, 9.983, 9.415], [2.699, 4.072, 16.75], [4.566, 9.791, 5.378], [4.319, 6.324, 6.038], [1.542, 3.322, 10.742], [10.412, 5.944, 15.022], [6.942, 4.422, 23.174], [9.529, 2.669, 24.272], [4.279, 9.671, 24.265], [2.934, 4.322, 18.758], [9.531, 9.668, 24.27], [8.382, 0.922, 24.698], [5.533, 6.17, 22.689], [2.811, 6.171, 22.885], [1.695, 4.422, 23.176], [5.199, 6.315, 20.644], [3.298, 1.455, 16.237], [0.529, 2.622, 20.564], [9.528, 6.168, 24.272], [5.573, 4.424, 24.649], [8.892, 6.618, 20.105], [1.545, 4.418, 21.119], [0.323, 7.924, 24.638], [4.156, 8.033, 20.011], [7.313, 2.761, 19.323], [1.696, 7.922, 23.169], [6.1, 7.589, 16.892], [8.381, 4.422, 24.7], [4.15, 6.148, 17.891], [0.322, 4.417, 24.646], [9.546, 4.113, 20.816], [1.534, 0.907, 21.119], [2.644, 7.868, 18.351], [6.997, 9.023, 15.941], [4.369, 1.06, 20.282], [6.944, 7.917, 23.17], [4.297, 4.485, 20.37], [2.808, 2.674, 22.889], [6.808, 0.88, 20.996], [6.792, 2.033, 16.902], [6.502, 6.195, 19.001], [0.284, 2.664, 22.69], [5.53, 2.67, 20.415], [8.063, 6.168, 22.878], [6.612, 7.898, 21.001], [5.53, 2.68, 22.689], [6.946, 0.922, 23.171], [2.808, 9.672, 22.877], [0.44, 9.802, 20.497], [5.572, 0.923, 24.637], [8.055, 0.737, 19.068], [5.245, 9.827, 20.594], [8.382, 7.914, 24.698], [6.477, 9.709, 19.074], [8.058, 2.673, 22.884], [3.132, 7.925, 24.696], [5.548, 10.396, 15.729], [4.279, 2.673, 24.275], [1.043, 7.891, 21.081], [1.693, 0.921, 23.171], [3.319, 10.409, 13.994], [3.132, 0.92, 24.696], [1.073, 7.19, 17.194], [0.281, 9.673, 22.685], [5.573, 7.922, 24.641], [7.813, 8.04, 19.091], [8.174, 4.644, 19.62], [3.132, 4.425, 24.706], [4.28, 6.172, 24.274], [0.376, 6.012, 20.541], [5.531, 9.667, 22.682], [9.695, 0.539, 12.414], [5.191, 3.24, 15.133], [6.733, 4.609, 21.054], [0.288, 6.167, 22.692], [2.06, 6.139, 19.309], [0.322, 0.917, 24.644], [8.055, 9.669, 22.888], [1.676, 2.87, 18.999], [8.082, 9.793, 17.286], [6.154, 4.158, 12.492], [10.183, 5.114, 18.573], [8.604, 1.709, 13.23], [1.648, 9.392, 18.999], [8.03, 8.171, 14.353], [2.172, 7.154, 14.236], [3.848, 10.387, 15.684], [6.416, 4.856, 16.882], [8.67, 7.132, 17.349], [10.126, 6.082, 16.943], [9.669, 1.158, 20.19], [8.654, 7.551, 12.91], [9.09, 9.364, 19.728], [9.298, 4.137, 16.429], [5.693, 3.19, 16.789], [7.175, 1.076, 13.092], [8.047, 5.998, 12.426], [3.329, 9.152, 16.695], [3.855, 7.148, 13.612], [4.45, 3.712, 13.338], [9.712, 2.525, 16.292], [0.884, 2.358, 15.883], [4.872, 8.211, 14.29], [8.376, 8.753, 11.714], [2.779, 3.208, 14.245], [8.659, 3.368, 12.568]]}, "structure_after_r2SCAN": {"cell_angstrom": [10.5, 10.5, 30.0], "elements": "Si O Si O O Si Si O Si O O O O Si O Si O O O O Si O Si O O Si Si Si O O O O Si O O Si O O O Si O O O Si O Si O O O O O O O Si Si O O O O O O O Si Si Si O Si O O Si O O Hf Hf Hf Hf Hf O O O Hf Hf O Hf Hf O O O O O O Hf O O O O O O Hf Hf O Hf O O O O O O Hf O O O Hf O Hf O Hf Hf O O O O O Hf O Hf O O O O O Hf Hf O Hf Hf O O O O O O O O O O O O V O O O V O O Ta O V O O V O O O V Ta V O O O O O", "tags": "1111001010010000000001011110000101010010101000101011001100011111111100112221222221112211211212121111121211121212221211212212121212211221211121221111111111111111111111111111", "positions_angstrom": [[7.915, 5.168, 8.902], [4.784, 2.009, 12.543], [9.187, 10.057, 11.194], [10.428, 9.513, 10.334], [0.617, 8.298, 5.786], [5.634, 7.336, 8.467], [7.698, 4.429, 11.933], [6.863, 6.361, 8.916], [1.876, 4.785, 11.387], [8.092, 10.269, 7.862], [0.619, 5.64, 5.922], [4.938, 8.045, 9.732], [3.835, 1.949, 5.296], [0.667, 4.243, 6.752], [4.625, 6.351, 7.641], [8.202, 0.136, 6.268], [4.425, 3.103, 7.537], [7.179, 9.641, 5.456], [0.771, 4.534, 8.35], [8.822, 2.155, 8.496], [4.677, 1.736, 8.376], [7.91, 4.384, 10.321], [8.435, 2.931, 7.13], [2.512, 9.168, 9.907], [9.489, 1.826, 14.867], [6.186, 6.634, 17.262], [3.874, 0.681, 12.477], [1.352, 7.004, 6.382], [7.817, 1.752, 6.145], [5.42, 7.312, 5.294], [9.778, 3.491, 6.43], [1.247, 5.95, 10.403], [3.579, 0.453, 5.939], [9.83, 2.032, 17.692], [2.006, 3.444, 6.319], [3.868, 8.739, 10.726], [9.753, 10.49, 5.787], [1.272, 7.04, 8.015], [4.55, 5.735, 13.85], [5.799, 8.831, 5.861], [4.487, 10.05, 11.467], [2.869, 7.014, 5.833], [2.453, 1.154, 11.858], [7.788, 0.97, 8.911], [6.238, 1.427, 8.7], [0.658, 9.84, 6.284], [5.375, 3.488, 17.858], [2.009, 0.063, 5.729], [9.352, 5.998, 8.866], [0.725, 9.852, 7.893], [8.088, 0.437, 10.393], [1.163, 5.186, 12.786], [3.978, 0.544, 7.517], [3.627, 3.347, 6.142], [2.52, 3.17, 15.702], [1.347, 1.087, 9.531], [5.976, 8.555, 7.454], [4.214, 4.76, 5.543], [7.401, 4.099, 7.653], [3.456, 4.61, 11.688], [3.619, 7.638, 11.896], [3.794, 1.991, 9.735], [0.966, 6.414, 13.8], [0.492, 5.968, 8.977], [2.322, 1.962, 10.458], [10.415, 7.498, 13.079], [1.188, 9.989, 9.421], [3.08, 4.392, 16.562], [4.566, 9.791, 5.378], [4.319, 6.324, 6.038], [1.518, 3.341, 10.745], [10.677, 5.868, 15.076], [7.515, 4.526, 23.049], [10.102, 2.772, 24.148], [4.852, 9.775, 24.14], [3.493, 4.512, 18.534], [10.104, 9.772, 24.145], [8.955, 1.026, 24.573], [6.106, 6.273, 22.564], [3.384, 6.274, 22.76], [2.268, 4.525, 23.051], [5.798, 6.401, 20.496], [3.086, 1.674, 16.162], [1.174, 2.714, 20.429], [10.101, 6.271, 24.147], [6.146, 4.528, 24.524], [9.408, 6.641, 19.983], [2.104, 4.532, 21.003], [0.896, 8.027, 24.514], [4.764, 8.169, 19.941], [7.767, 2.809, 19.116], [2.268, 8.026, 23.044], [6.724, 8.109, 16.912], [8.954, 4.525, 24.575], [4.634, 6.58, 17.639], [0.895, 4.521, 24.521], [10.118, 4.096, 20.523], [2.134, 1.008, 21.001], [3.172, 8.033, 18.298], [7.234, 9.666, 15.74], [4.99, 1.206, 20.073], [7.517, 8.02, 23.045], [4.888, 4.574, 20.13], [3.381, 2.777, 22.764], [7.403, 0.995, 20.904], [7.633, 2.932, 16.268], [6.988, 6.283, 18.705], [0.857, 2.767, 22.565], [6.116, 2.824, 20.304], [8.636, 6.271, 22.754], [7.194, 7.938, 20.883], [6.102, 2.783, 22.564], [7.518, 1.025, 23.046], [3.381, 9.776, 22.752], [0.984, 9.926, 20.382], [6.144, 1.027, 24.512], [8.596, 0.834, 19.046], [5.792, 9.956, 20.484], [8.955, 8.018, 24.573], [7.088, 9.807, 19.033], [8.631, 2.777, 22.759], [3.705, 8.029, 24.571], [5.603, 10.88, 15.897], [4.852, 2.777, 24.15], [1.584, 7.994, 20.939], [2.266, 1.025, 23.046], [3.575, 10.553, 13.952], [3.705, 1.024, 24.571], [1.61, 7.439, 17.11], [0.854, 9.776, 22.56], [6.146, 8.025, 24.516], [8.333, 8.107, 19.032], [8.769, 4.71, 19.358], [3.704, 4.528, 24.581], [4.853, 6.276, 24.15], [0.953, 6.119, 20.429], [6.104, 9.771, 22.557], [9.695, 0.479, 12.428], [5.362, 3.351, 14.903], [7.324, 4.718, 20.86], [0.861, 6.27, 22.567], [2.698, 6.291, 19.249], [0.895, 1.02, 24.519], [8.628, 9.772, 22.763], [2.332, 3.022, 18.862], [8.367, 10.444, 16.976], [6.158, 4.318, 12.299], [10.958, 5.356, 18.494], [8.689, 1.565, 13.43], [2.257, 9.612, 18.958], [8.109, 8.196, 14.369], [2.274, 7.256, 14.232], [3.93, 10.713, 15.686], [6.558, 5.47, 16.215], [9.256, 7.452, 17.316], [10.655, 6.348, 16.941], [10.278, 1.244, 20.091], [8.705, 7.538, 12.964], [9.673, 9.458, 19.477], [9.263, 4.556, 16.978], [6.198, 3.723, 16.343], [7.364, 0.621, 13.839], [8.219, 5.91, 12.514], [3.538, 9.384, 16.588], [3.958, 7.284, 13.615], [4.502, 3.826, 13.147], [9.725, 2.997, 16.39], [0.886, 3.201, 15.9], [5.016, 8.288, 14.309], [8.392, 8.71, 11.727], [2.874, 3.363, 14.128], [8.485, 3.165, 12.614]]}, "run_times": ["melt and quench of 2 cells with the learned potential PET-MAD, 64 runs (172 atoms): 4,335 to 5,712 s each on 4 vCPUs (AMD EPYC).", "r²SCAN relaxation, 128 runs (172 atoms): 114 to 1,247 s each on 16 vCPUs (AMD EPYC, Intel Xeon).", "HSE06 single point, 4 runs (172 atoms): 740 to 2,369 s each on 16 vCPUs (AMD EPYC, Intel Xeon)."]}